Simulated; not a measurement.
{"formula": "YCu3S3", "space_group": "P-31m", "property": "Seebeck coefficient against doping and temperature", "of": {"carriers": "electrons"}, "method": {"name": "Boltzmann equation at a constant relaxation time, on r²SCAN's bands with spin–orbit coupling", "program": "The DFT code and BoltzTraP2 26.3.1", "known_error": "In our only tests with gaps over 1 eV in r²SCAN, on three oxides and TiCoSb, whose gaps reach 2.2 eV, it fell short of all 14 measured coefficients, typically by a third."}, "notes": ["BoltzTraP2 interpolated the bands from 177 k-points that symmetry leaves distinct, and misses further points near the edges by about 3 meV.", "Each mass is that of one parabolic band with as many electrons and the same conductivity or Seebeck coefficient.", "The values without an axis are for grains of all orientations side by side.", "While one sign of carrier conducts, the coefficient depends on how the relaxation time changes with energy, and not on its length. The second set of values has scattering in proportion to the density of states, which in doped crystals missed measurements by more, nearly always falling short, and sometimes had the wrong sign.", "Doping only moves the Fermi level in the static crystal's bands, which is crude at 10²¹ per cm³. Phonon drag and polarons are left out, and whether the crystal can be so doped or so heated isn't calculated.", "The remaining notes are on the crystal's structure and ground state.", "r²SCAN puts Cu's and Ag's filled d levels too high, so such a compound's gap is typically 0.6 to 1.1 eV too narrow, and can close."], "caution": "Some of these results are doubtful; see the notes after them.", "values": {"net_doping_per_cm3": [1e+18, 1e+19, 1e+20, 1e+21], "seebeck_coefficient_microvolt_per_K": {"300 K": [-611, -414, -225, -80], "600 K": [-712, -514, -319, -145], "900 K": [-767, -570, -373, -186]}, "seebeck_coefficient_with_scattering_by_density_of_states_microvolt_per_K": {"300 K": [-543, -346, -162, -36], "600 K": [-643, -445, -251, -87], "900 K": [-700, -505, -309, -130]}, "seebeck_coefficient_by_axis_microvolt_per_K": {"a": {"300 K": [-616, -419, -229, -84], "600 K": [-718, -520, -324, -148], "900 K": [-770, -573, -376, -188]}, "c": {"300 K": [-596, -399, -209, -62], "600 K": [-692, -494, -298, -128], "900 K": [-753, -556, -360, -179]}}, "conductivity_over_relaxation_time_1e18_per_ohm_m_s": {"300 K": [0.028, 0.28, 2.8, 22], "600 K": [0.023, 0.23, 2.3, 20], "900 K": [0.02, 0.2, 2.0, 18]}, "conductivity_over_relaxation_time_by_axis_1e18_per_ohm_m_s": {"a": {"300 K": [0.032, 0.32, 3.2, 27], "600 K": [0.028, 0.28, 2.7, 25], "900 K": [0.024, 0.24, 2.4, 22]}, "c": {"300 K": [0.021, 0.2, 1.9, 13], "600 K": [0.015, 0.15, 1.4, 11], "900 K": [0.011, 0.11, 1.1, 9.6]}}, "undoped_seebeck_coefficient_microvolt_per_K": {"900 K": 128}, "undoped_seebeck_coefficient_with_scattering_by_density_of_states_microvolt_per_K": {"900 K": 499}, "undoped_seebeck_coefficient_by_axis_microvolt_per_K": {"a": {"900 K": 96}, "c": {"900 K": 246}}, "undoped_conductivity_over_relaxation_time_1e18_per_ohm_m_s": {"900 K": 0.001}, "undoped_conductivity_over_relaxation_time_by_axis_1e18_per_ohm_m_s": {"a": {"900 K": 0.0012}, "c": {"900 K": 0.00066}}, "undoped_carriers_of_each_sign_per_cm3": {"900 K": 2.2e+16}, "fermi_level_above_the_conduction_band_bottom_eV": {"300 K": [-0.12, -0.06, 0.01, 0.12], "600 K": [-0.3, -0.18, -0.06, 0.1], "900 K": [-0.51, -0.33, -0.15, 0.06]}, "conductivity_mass_in_electron_masses": {"300 K": [0.99, 1.0, 1.0, 1.3], "600 K": [1.2, 1.2, 1.2, 1.4], "900 K": [1.4, 1.4, 1.4, 1.6]}, "seebeck_mass_in_electron_masses": {"300 K": [2.5, 2.5, 2.6, 2.8], "600 K": [2.7, 2.7, 2.7, 2.9], "900 K": [2.8, 2.8, 2.8, 2.8]}, "highest_power_factor_over_relaxation_time_1e10_W_per_m_K2_s": {"300 K": 17, "600 K": 42, "900 K": 62}, "doping_at_that_power_factor_per_cm3": {"300 K": 3e+20, "600 K": 1e+21, "900 K": 1e+21}, "seebeck_coefficient_at_that_power_factor_microvolt_per_K": {"300 K": -142, "600 K": -145, "900 K": -186}, "gap_of_these_bands_eV": 1.53}, "structure": {"cell": {"a": 6.649, "c": 6.37}, "sites": [["Y", "2c", "1/3", "2/3", 0], ["Cu", "6k", 0.3399, 0, 0.3704], ["S", "6k", 0.3308, 0, 0.7475]], "relaxed_in": "r²SCAN", "starting_structure": "a guess, made by putting other elements into another crystal's structure, and relaxing or resizing it with learned potentials"}, "ground_state": {"method": "r²SCAN", "program": "dft", "energy_above_hull_meV_per_atom": 0, "magnetic_order": "none"}, "notes_on_the_results": {"notes": ["The bands have a gap of 1.53 eV, against a gap of 1.54 eV without spin–orbit coupling.", "Within 0.3 eV of their bottom, the conduction bands have minima at L (3 valleys), at a point near k = (0.33, 0.33, 0.32) (2 valleys, 0.10 eV higher) and at Γ (one valley, 0.20 eV higher). Here k is in the reciprocal axes of the conventional cell. Valleys with a barrier of under 15 meV between them count as one.", "The undoped values hang on the gap, and the coefficient above all on the assumption that electrons and holes have the same relaxation time. At 900 K they hold only for a perfect crystal, since a real one's defects can outnumber so few carriers. At 300 and 600 K the gap is too wide for the sums to give them.", "The highest power factor is sought among the dopings of 10¹⁷ to 10²¹ per cm³ that give the coefficient the carriers' own sign, and leave the Fermi level within 0.5 eV of the gap. At 600 and 900 K it is still rising at one of those limits."]}, "run_times": {"this_property": ["r²SCAN+SOC single point with band energies, 3 runs (14 atoms, 4×4×4 k-mesh): from 24 s (bands at 35 k-points) to 32 s (bands at 149 k-points) on 16 vCPUs, summing to 82 s.", "BoltzTraP2, band interpolation and Boltzmann transport (14 atoms, 13 bands, 177 irreducible k-points): 5 s on 4 vCPUs (Intel Xeon).", "BoltzTraP2, band interpolation and search for valleys (14 atoms, 13 bands, 177 irreducible k-points): 2 s on 4 vCPUs (Intel Xeon).", "Together these used 22 vCPU-minutes."]}}